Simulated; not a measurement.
{"formula": "LiRuPdSi", "space_group": "F-43m", "property": "Mössbauer parameters", "of": {"nucleus": "99Ru"}, "method": {"name": "r²SCAN", "program": "dft", "known_error": "In our tests its isomer shifts missed 11 measured ones by 0.06 mm/s on average, of a range of 1.9."}, "notes": ["The parameters are for atoms at rest. Velocities are for the γ ray of 89.4 keV.", "The isomer shift is against Ru metal, from the density at the nucleus by a straight line that is fitted to the measured shifts of 11 sites. Four of those are complex ions, which we calculated in salts of our own choice."], "structure": {"cell": {"a": 5.794}, "sites": [["Li", "4a", 0, 0, 0], ["Ru", "4c", 0.25, 0.25, 0.25], ["Pd", "4d", 0.75, 0.75, 0.75], ["Si", "4b", 0.5, 0.5, 0.5]], "relaxed_in": "r²SCAN", "starting_structure": "a calculated one from the Alexandria database"}, "values": {"sites": {"Ru": {"isomer_shift_mm_per_s": -0.52, "quadrupole_coupling_mm_per_s": 0}}}, "ground_state": {"method": "r²SCAN", "program": "dft", "energy_above_hull_meV_per_atom": 0, "magnetic_order": "none"}, "notes_on_the_results": {"notes": ["By Löwdin's projections, Ru's d orbitals hold 7.72 electrons. These counts move charge from anions to cations, so they compare only between sites with like neighbours, and to about 0.03 electron."]}, "run_times": {"this_property": ["r²SCAN single point with electric field gradients, 2 runs (4 atoms): 23 s (20×20×20 k-mesh) and 46 s (27×27×27 k-mesh) on 4 vCPUs (Intel Xeon).", "r²SCAN single point (4 atoms, 16×16×16 k-mesh): 13 s on 4 vCPUs (Intel Xeon).", "Together these used 5.5 vCPU-minutes."]}}